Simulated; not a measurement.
{"material": "amorphous C₄₀Si₃₆N₂₄ at 2.122 g/cm³", "family": "covalent amorphous films", "design": {"base": "C", "second": "N", "second_percent": 24, "third": "Si", "third_percent": 36, "fourth": null, "fourth_percent": 0, "packing": 73}, "nominal_atomic_percent": {"C": 40.0, "N": 24.0, "Si": 36.0}, "method": "One cell of this glass, which learned potentials quenched from the melt and DFT then relaxed. One cell's values scatter about the glass's. Springs hindered gas molecules from forming while it was hot, and where there is Si they also hinder any O from bonding to C or H. The density is an input. So fast a quench leaves far more dangling bonds than a real film has, and the composition may really crystallise or unmix. VASP then calculated the cells in r²SCAN+rVV10 at one k-point, without spin. A cell counts as relaxed if no force is over 0.15 eV/Å. A learned potential proposes how the ions follow a strain or a field, and directions in which it slides are pinned. That can leave one cell's modulus a fifth too high. The moduli are Voigt's averages, an upper bound. Neighbours are counted within 0.4 Å of the sum of their covalent radii but not across four-membered rings, and their means are over the atoms other than hydrogen. The mean bond length averages each kind of bond's median, and leaves out bonds to hydrogen. The formation energy is from the elements' crystals and molecules, whose runs had their own cutoff and k-meshes, with no correction. The electrons' responses are plain r²SCAN's. The spectrum is of independent electrons on a finer mesh, with the empty bands raised by HSE06's shift. The index is at 633 nm, from ε∞ in a finite field, with that spectrum's dispersion. A defect's absorption can pull a cell's index below √ε∞.", "check_against_measurements": {"summary": "Against measurements on deposited films, at their measured densities, this method's mean error, and its root-mean-square error in a change, were: Young's modulus 15% high and 31% (9 cases, and 4 with no value); index 31% high and 76% (10 cases, and 7 with no value); dielectric constant κ 4% low and 23% (13 cases, and 1 with no value). Over amorphous materials of all sorts, they were 1% high and 2% for 50 bond lengths, and 1% high and 13% for 53 coordination numbers. The index did no better than predicting no change. No formation energy or thermal conductivity was compared.", "properties": {"Young's modulus": {"bar": "missed, with an error in a change of 31%, against a bar of 22% and 143% for predicting no change", "least_change_taken_as_resolved": "37%"}, "dielectric constant κ": {"bar": "missed, with an error in a change of 23%, against a bar of 15% and 40% for predicting no change", "least_change_taken_as_resolved": "27%"}, "mean bond length": {"bar": "missed, with an error in a change of 2.7% among films, against a bar of 2% and 22% for predicting no change", "least_change_taken_as_resolved": "4%"}, "mean coordination number": {"bar": "missed, with an error in a change of 13% (15% among films), against a bar of 10% and 69% for predicting no change", "least_change_taken_as_resolved": "17%"}}, "failed": {"refractive index": "an error in a change of 76%, against a bar of 3.5% and 18% for predicting no change"}}, "atoms_in_the_cell": {"C": 40, "N": 24, "Si": 36}, "density_g_per_cm3": 2.122, "youngs_modulus_gpa": 143.675, "mean_coordination": 3.36, "mean_bond_length_angstrom": 1.76, "formation_energy_ev_per_atom": -0.021, "pressure_gpa": -3.472, "bulk_modulus_gpa": 82.861, "shear_modulus_gpa": 59.32, "hse06_gap_between_levels_at_gamma_ev": 0.707, "failures": ["It gave no response to a field. Its gap in r²SCAN is under 0.25 eV, which is too narrow for a finite field."], "structure_from_the_learned_potential": {"cubic_cell_side_angstrom": 11.267, "positions_angstrom": {"C": [[0.758, 1.636, 2.251], [7.166, 6.462, 9.614], [6.871, 7.04, 4.076], [2.993, 10.394, 7.461], [10.075, 2.264, 11.187], [1.679, 0.79, 5.871], [0.585, 1.804, 3.664], [1.688, 1.413, 4.472], [3.122, 1.846, 2.478], [4.137, 1.113, 4.446], [1.92, 9.675, 10.226], [2.472, 6.77, 10.354], [4.588, 8.962, 9.658], [1.099, 8.032, 7.951], [1.87, 5.577, 10.485], [5.868, 6.368, 10.597], [1.407, 10.56, 11.118], [8.881, 0.59, 7.265], [6.884, 1.317, 5.334], [7.784, 5.76, 1.021], [9.217, 4.346, 3.66], [5.894, 9.404, 9.685], [4.593, 2.172, 2.313], [8.29, 8.569, 0.028], [1.208, 4.472, 10.452], [2.036, 1.685, 1.616], [6.534, 1.478, 3.878], [10.359, 7.964, 6.309], [5.667, 6.89, 4.613], [6.961, 2.634, 6.218], [4.151, 0.379, 5.677], [0.062, 7.954, 7.117], [2.961, 0.087, 6.341], [9.197, 8.094, 5.672], [5.056, 1.012, 10.652], [3.807, 0.56, 10.391], [9.507, 7.823, 10.881], [0.631, 0.858, 6.662], [2.92, 1.472, 3.838], [5.197, 1.485, 3.561]], "N": [[7.624, 10.776, 2.121], [5.671, 5.187, 7.088], [7.839, 2.654, 9.267], [10.712, 8.427, 10.641], [8.479, 4.707, 7.465], [6.935, 9.998, 6.022], [9.797, 2.689, 5.661], [10.598, 5.141, 1.309], [7.255, 1.999, 0.935], [10.467, 2.654, 8.382], [10.514, 11.099, 9.504], [5.621, 8.005, 1.73], [4.638, 4.089, 4.745], [7.923, 0.094, 10.318], [6.156, 0.588, 8.047], [6.79, 7.357, 7.094], [8.428, 4.718, 4.615], [9.651, 4.802, 10.012], [9.32, 1.661, 2.772], [3.803, 7.475, 6.792], [8.408, 9.175, 8.366], [1.346, 1.77, 9.869], [9.986, 10.84, 0.945], [5.186, 5.174, 2.162]], "Si": [[8.364, 10.35, 0.611], [6.816, 7.404, 0.738], [9.16, 3.774, 8.774], [9.254, 5.526, 2.19], [10.942, 10.196, 10.953], [1.141, 8.056, 9.805], [6.226, 11.223, 9.672], [7.415, 1.737, 7.821], [5.459, 6.785, 2.827], [6.082, 4.899, 0.599], [2.757, 8.611, 7.253], [10.756, 4.189, 11.244], [4.834, 3.855, 3.154], [7.69, 1.262, 2.462], [3.36, 10.322, 9.259], [8.185, 9.91, 3.532], [10.36, 1.668, 6.933], [5.62, 3.895, 6.023], [10.178, 2.623, 3.974], [10.388, 1.262, 1.455], [5.256, 6.839, 6.406], [7.135, 5.825, 7.851], [8.185, 11.238, 5.571], [5.826, 0.044, 6.389], [5.576, 2.366, 0.625], [8.719, 6.046, 10.677], [8.268, 1.876, 10.78], [8.473, 3.744, 6.006], [7.78, 8.687, 6.763], [1.879, 3.281, 9.068], [8.64, 7.534, 3.914], [4.245, 7.261, 10.223], [7.407, 8.368, 9.557], [10.951, 1.557, 9.681], [9.041, 10.745, 8.72], [2.179, 0.987, 11.15]]}}, "structure_relaxed_by_dft": {"cubic_cell_side_angstrom": 11.267, "positions_angstrom": {"C": [[0.728, 1.645, 2.261], [7.195, 6.46, 9.579], [6.789, 7.277, 3.778], [3.041, 10.318, 7.516], [10.083, 2.271, 11.172], [1.708, 0.679, 5.872], [0.577, 1.731, 3.691], [1.691, 1.249, 4.461], [3.096, 1.764, 2.442], [4.144, 0.871, 4.327], [1.868, 9.707, 10.285], [2.453, 6.792, 10.57], [4.572, 8.974, 9.949], [1.111, 8.024, 8.002], [1.859, 5.587, 10.539], [5.96, 6.328, 10.588], [1.36, 10.606, 11.178], [8.901, 0.649, 7.268], [6.88, 1.454, 5.293], [7.85, 5.714, 1.031], [9.291, 4.432, 3.686], [5.848, 9.418, 9.748], [4.545, 2.047, 2.268], [8.217, 8.578, 0.092], [1.177, 4.491, 10.364], [1.987, 1.692, 1.596], [6.477, 1.801, 3.823], [10.381, 8.011, 6.325], [5.643, 7.008, 4.484], [6.983, 2.697, 6.235], [4.163, 0.235, 5.632], [0.063, 7.975, 7.174], [2.991, 0.003, 6.338], [9.22, 8.133, 5.667], [5.035, 1.051, 10.603], [3.787, 0.568, 10.4], [9.481, 7.853, 10.971], [0.671, 0.81, 6.721], [2.899, 1.246, 3.755], [5.142, 1.32, 3.468]], "N": [[7.561, 10.834, 2.174], [5.719, 5.251, 7.028], [7.896, 2.68, 9.241], [10.669, 8.446, 10.725], [8.521, 4.759, 7.459], [7.021, 10.066, 5.96], [9.795, 2.745, 5.678], [10.647, 5.148, 1.301], [7.255, 2.003, 0.891], [10.545, 2.705, 8.376], [10.477, 11.096, 9.527], [5.1, 7.573, 1.339], [4.609, 3.983, 4.778], [7.883, 0.108, 10.288], [6.17, 0.621, 7.985], [6.805, 7.407, 7.036], [8.461, 4.802, 4.599], [9.692, 4.828, 10.008], [9.289, 1.735, 2.77], [3.826, 7.44, 6.749], [8.352, 9.215, 8.386], [1.352, 1.806, 9.82], [9.909, 10.87, 0.975], [5.387, 4.929, 2.238]], "Si": [[8.284, 10.39, 0.635], [6.774, 7.278, 0.771], [9.203, 3.82, 8.756], [9.321, 5.561, 2.188], [10.904, 10.231, 10.996], [1.156, 8.052, 9.891], [6.175, 11.256, 9.596], [7.44, 1.782, 7.798], [5.36, 6.6, 2.772], [6.158, 4.803, 0.625], [2.794, 8.546, 7.263], [10.79, 4.181, 11.242], [5.237, 3.528, 3.317], [7.652, 1.361, 2.462], [3.335, 10.289, 9.338], [8.284, 10.018, 3.537], [10.436, 1.68, 6.891], [5.578, 3.894, 6.067], [10.192, 2.635, 3.998], [10.359, 1.295, 1.467], [5.298, 6.861, 6.299], [7.156, 5.87, 7.809], [8.213, 0.108, 5.57], [5.838, 0.069, 6.329], [5.544, 2.339, 0.61], [8.742, 6.054, 10.678], [8.279, 1.89, 10.754], [8.48, 3.808, 5.999], [7.811, 8.726, 6.746], [1.626, 3.304, 8.864], [8.645, 7.652, 3.872], [4.346, 7.314, 10.877], [7.368, 8.374, 9.574], [10.957, 1.539, 9.668], [9.012, 10.778, 8.72], [2.145, 1.034, 11.127]]}}, "run_times": ["melt and quenches on learned NEPs in LAMMPS, and an anneal on PET-MAD-S 1.6, 6 runs (100 atoms): 2,132 to 2,225 s each on 4 vCPUs (Intel Xeon).", "r²SCAN+rVV10 relaxation in VASP, 6 runs (100 atoms): 353 to 634 s each on 16 vCPUs (AMD EPYC, Intel Xeon).", "r²SCAN response to a field in VASP, with no result, 2 runs: 62 to 67 s each on 16 vCPUs (AMD EPYC, Intel Xeon).", "r²SCAN+rVV10 elastic constants in VASP, 6 runs (100 atoms): 565 to 1,620 s each on 16 vCPUs (AMD EPYC, Intel Xeon).", "HSE06 levels in VASP, 4 runs (100 atoms): 88 to 743 s each on 16 vCPUs (AMD EPYC, Intel Xeon).", "r²SCAN optical spectrum in VASP, 4 runs (100 atoms): 388 to 779 s each on 16 vCPUs (AMD EPYC, Intel Xeon).", "r²SCAN response to a field in VASP, 2 runs (100 atoms): 1,414 to 2,354 s each on 16 vCPUs (AMD EPYC, Intel Xeon).", "r²SCAN response to a field in VASP (again, by damped steps, as the Born charges had missed their sum rule), 2 runs (100 atoms): 3,160 to 9,554 s each on 16 vCPUs (AMD EPYC, Intel Xeon).", "r²SCAN+rVV10 force constants in VASP, 2 runs (100 atoms): 374 to 510 s each on 16 vCPUs (AMD EPYC, Intel Xeon)."]}